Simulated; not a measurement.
{"formula": "Sc3Au2Al4", "space_group": "C2/m", "property": "plasma frequency and Fermi velocity", "method": {"name": "r²SCAN", "program": "The DFT code and BoltzTraP2 26.3.1", "known_error": "In our tests on 28 metals, its plasma frequencies missed the measured ones by 13% in the median and were mostly too high, most of all in the magnets Fe and FeSn, at 1.7 and 2.6 times the measured."}, "notes": ["BoltzTraP2 interpolated the bands from 946 irreducible k-points. The sums over the Fermi surface are at 300 K, without spin–orbit coupling. The plasma frequency is Drude's, unscreened. All electrons are taken to have one mean free path λ, which isn't calculated. Correlations that make electrons heavier are left out."], "values": {"plasma_frequency_eV": 3.43, "rms_fermi_velocity_1e5_m_per_s": 3.81, "resistivity_times_mean_free_path_1e-16_ohm_m2": 17.3, "lowest_plasma_frequency_eV": 2.87, "highest_plasma_frequency_eV": 4.15, "resistivity_times_mean_free_path_along_best_axis_1e-16_ohm_m2": 12.7, "resistivity_times_mean_free_path_along_worst_axis_1e-16_ohm_m2": 21.6}, "structure": {"cell": {"a": 10.07, "b": 4.449, "c": 8.309, "beta": 116.94}, "sites": [["Sc", "2a", 0, 0, 0], ["Sc", "4i", 0.3334, 0, 0.3344], ["Au", "4i", 0.3906, 0, 0.7227], ["Al", "4i", 0.0446, 0, 0.3757], ["Al", "4i", 0.269, 0, 0.9325]], "relaxed_in": "r²SCAN", "starting_structure": "a calculated one from the Alexandria database"}, "ground_state": {"method": "r²SCAN", "program": "dft", "energy_above_hull_meV_per_atom": 46, "magnetic_order": "none"}, "notes_on_the_results": {"notes": ["The plasma frequency is 4.15 eV at 6° from the normal to the bc plane, 3.13 at 6° from c and 2.87 along b, with a root mean square of 3.43. On their own k-mesh, these sums have 0.57 states per eV and atom at the Fermi level.", "The resistivity times λ is 12.7 × 10⁻¹⁶ Ω m² at 7° from the normal to the bc plane, 20.7 at 7° from c and 21.6 along b, with a harmonic mean of 17.3."]}, "run_times": {"this_property": ["r²SCAN single point with band energies, 5 runs (9 atoms, 288 k-points): from 9 s (bands at 124 k-points) to 15 s (bands at 946 k-points) on 16 vCPUs (AMD EPYC), summing to 59 s.", "BoltzTraP2, band interpolation and Boltzmann transport, 3 runs (9 atoms, 6 bands): from 3 s (124 irreducible k-points) to 6 s (946 irreducible k-points) on 4 vCPUs (AMD EPYC), summing to 13 s.", "Together these used 17 vCPU-minutes."]}}